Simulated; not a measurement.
{"series": "the reactions of one O vacancy (at O212, a vacancy of O) in a stack of monoclinic HfO₂(001) on amorphous SiO₂, by the reagent", "what_changes": "the reagent", "about": "These values are gathered from the members' own records, and the series may have further members that aren't given here. A pair of members is compared in the methods that have both. The methods disagree on it if two put it in opposite orders, each by more than any stated margin, and it's otherwise too close to tell if one is within that margin. Signs are counted likewise. A percentage is null where the mean size is within the margin. Agreement between methods doesn't show that they're right.", "quantities": [{"quantity": "the barrier from the start, in eV", "methods_and_checks": [{"for": ["H that leaves", "a proton that strips its H"], "about": "Plane-wave PAW DFT, with waves that fade out about a cutoff of 510 eV and end at 561, the one k-point (¼, ¼, ¼) and 0.01 eV of Gaussian smearing. A learned potential proposed each route, and r²SCAN and HSE06 each relaxed its ends and its elastic band, unless a member's note says otherwise. The other hybrids are single points on HSE06's path, and the other functionals on r²SCAN's. Each member has its own lowest route, so the partner atoms can differ, as well as what the series changes. A route has a start and an end. Each is this route's own local minimum, with the reactants or the products side by side, and their lowest form can lie well under it. Against 10 measured activation energies of H₂'s reaction with dangling bonds and of the H's loss, with zero-point terms, HSE06 was 0.35 eV off on average (16% of their size). That missed our marks, but beat predicting no change between like cases. The others' mean misses were: HISS 0.36 eV (17%), r²SCAN 0.39 eV (18%). At the Si and Ge of a channel, its barriers counted from H₂ in the gas were on average 0.33 eV too low (21%), and its energies to free an H atom 0.48 eV too high (18%). Some of the measured barriers count from H₂ dissolved in the oxide, which could move that first error by 0.1 eV (6%) either way. Those are all in Si, SiGe, SiC or SiO₂, and no other material's, passivant's or step's energy was checked."}, {"for": ["H₂"], "about": "Plane-wave PAW DFT, with waves that fade out about a cutoff of 510 eV and end at 561, the one k-point (¼, ¼, ¼) and 0.01 eV of Gaussian smearing. A learned potential proposed each route, and r²SCAN and HSE06 each relaxed its ends and its elastic band, unless a member's note says otherwise. The other hybrids are single points on HSE06's path, and the other functionals on r²SCAN's. Each member has its own lowest route, so the partner atoms can differ, as well as what the series changes. A route has a start and an end. Each is this route's own local minimum, with the reactants or the products side by side, and their lowest form can lie well under it. A site alone was relaxed once from the clean stack's structure, with no search for lower forms. Against 10 measured activation energies of H₂'s reaction with dangling bonds and of the H's loss, with zero-point terms, HSE06 was 0.35 eV off on average (16% of their size). That missed our marks, but beat predicting no change between like cases. The others' mean misses were: HISS 0.36 eV (17%), r²SCAN 0.39 eV (18%). At the Si and Ge of a channel, its barriers counted from H₂ in the gas were on average 0.33 eV too low (21%), and its energies to free an H atom 0.48 eV too high (18%). Some of the measured barriers count from H₂ dissolved in the oxide, which could move that first error by 0.1 eV (6%) either way. Those are all in Si, SiGe, SiC or SiO₂, and no other material's, passivant's or step's energy was checked."}], "members": [{"member": "H that leaves", "note": "The step is H in the O vacancy → the vacancy + H on a nearby anion, in a cell of charge +1. The two paths differ in whether Hf5–Si187 changes, so some of the functionals' spread may come from that.", "HSE06": 2.49, "HISS": 2.71, "r²SCAN": 2.51}, {"member": "H₂", "note": "The step is the O vacancy + H₂ → 2 H on its cations. In HSE06 and r²SCAN the start lies under 0.03 eV below the top, and so is hardly a minimum. The two paths differ in whether Hf2–O230 changes, so some of the functionals' spread may come from that.", "HSE06": 0.02, "HISS": 0.04, "r²SCAN": 0.02, "r²SCAN+rVV10": 0.02, "RPBE": 0.0}, {"member": "a proton that strips its H", "note": "The step is H in the O vacancy + H on a nearby anion → the vacancy + H₂, in a cell of charge +2. In HSE06 and r²SCAN the program warned that an end may lie above its minimum, which would make the barrier from it too low. In HSE06 the path passes a well of at least 0.37 eV, so it is more than one step, and only one of its tops was climbed. In HSE06 the path dips at least 0.11 eV under its start on that side of the top, so the barrier from that dip is higher. In r²SCAN the path passes a well of at least 0.25 eV, so it is more than one step, and only one of its tops was climbed. In r²SCAN the path dips at least 0.07 eV under its start on that side of the top, so the barrier from that dip is higher.", "HSE06": 0.36, "HISS": 0.32, "r²SCAN": 0.36}], "agreement": {"margin": 0.05, "all methods": {"on_each_member's_sign": {"agree": 2, "disagree": 0, "too_close_to_tell": 1}, "on_each_pair's_order": {"agree": 3, "disagree": 0}}, "HISS against HSE06": {"on_each_member's_sign": {"agree": 2, "disagree": 0, "too_close_to_tell": 1}, "on_each_pair's_order": {"agree": 3, "disagree": 0}, "mean_difference": 0.0667, "mean_absolute_difference_as_percent_of_the_mean_size": 9.8, "mean_absolute_difference_in_changes_between_members_as_percent_of_their_mean_size": 10.5}, "r²SCAN against HSE06": {"on_each_member's_sign": {"agree": 2, "disagree": 0, "too_close_to_tell": 1}, "on_each_pair's_order": {"agree": 3, "disagree": 0}, "mean_difference": 0.00667, "mean_absolute_difference_as_percent_of_the_mean_size": 0.7, "mean_absolute_difference_in_changes_between_members_as_percent_of_their_mean_size": 0.8}}}, {"quantity": "the reverse barrier, in eV", "methods_and_checks": [{"for": ["H that leaves", "a proton that strips its H"], "about": "Plane-wave PAW DFT, with waves that fade out about a cutoff of 510 eV and end at 561, the one k-point (¼, ¼, ¼) and 0.01 eV of Gaussian smearing. A learned potential proposed each route, and r²SCAN and HSE06 each relaxed its ends and its elastic band, unless a member's note says otherwise. The other hybrids are single points on HSE06's path, and the other functionals on r²SCAN's. Each member has its own lowest route, so the partner atoms can differ, as well as what the series changes. A route has a start and an end. Each is this route's own local minimum, with the reactants or the products side by side, and their lowest form can lie well under it. Against 10 measured activation energies of H₂'s reaction with dangling bonds and of the H's loss, with zero-point terms, HSE06 was 0.35 eV off on average (16% of their size). That missed our marks, but beat predicting no change between like cases. The others' mean misses were: HISS 0.36 eV (17%), r²SCAN 0.39 eV (18%). At the Si and Ge of a channel, its barriers counted from H₂ in the gas were on average 0.33 eV too low (21%), and its energies to free an H atom 0.48 eV too high (18%). Some of the measured barriers count from H₂ dissolved in the oxide, which could move that first error by 0.1 eV (6%) either way. Those are all in Si, SiGe, SiC or SiO₂, and no other material's, passivant's or step's energy was checked."}, {"for": ["H₂"], "about": "Plane-wave PAW DFT, with waves that fade out about a cutoff of 510 eV and end at 561, the one k-point (¼, ¼, ¼) and 0.01 eV of Gaussian smearing. A learned potential proposed each route, and r²SCAN and HSE06 each relaxed its ends and its elastic band, unless a member's note says otherwise. The other hybrids are single points on HSE06's path, and the other functionals on r²SCAN's. Each member has its own lowest route, so the partner atoms can differ, as well as what the series changes. A route has a start and an end. Each is this route's own local minimum, with the reactants or the products side by side, and their lowest form can lie well under it. A site alone was relaxed once from the clean stack's structure, with no search for lower forms. Against 10 measured activation energies of H₂'s reaction with dangling bonds and of the H's loss, with zero-point terms, HSE06 was 0.35 eV off on average (16% of their size). That missed our marks, but beat predicting no change between like cases. The others' mean misses were: HISS 0.36 eV (17%), r²SCAN 0.39 eV (18%). At the Si and Ge of a channel, its barriers counted from H₂ in the gas were on average 0.33 eV too low (21%), and its energies to free an H atom 0.48 eV too high (18%). Some of the measured barriers count from H₂ dissolved in the oxide, which could move that first error by 0.1 eV (6%) either way. Those are all in Si, SiGe, SiC or SiO₂, and no other material's, passivant's or step's energy was checked."}], "members": [{"member": "H that leaves", "note": "The step is H in the O vacancy → the vacancy + H on a nearby anion, in a cell of charge +1. The two paths differ in whether Hf5–Si187 changes, so some of the functionals' spread may come from that.", "HSE06": 0.44, "HISS": 0.53, "r²SCAN": 0.35}, {"member": "H₂", "note": "The step is the O vacancy + H₂ → 2 H on its cations. In HSE06 and r²SCAN the start lies under 0.03 eV below the top, and so is hardly a minimum. The two paths differ in whether Hf2–O230 changes, so some of the functionals' spread may come from that.", "HSE06": 2.41, "HISS": 2.59, "r²SCAN": 2.51, "r²SCAN+rVV10": 2.51, "RPBE": 2.23}, {"member": "a proton that strips its H", "note": "The step is H in the O vacancy + H on a nearby anion → the vacancy + H₂, in a cell of charge +2. In HSE06 and r²SCAN the program warned that an end may lie above its minimum, which would make the barrier from it too low. In HSE06 the path passes a well of at least 0.37 eV, so it is more than one step, and only one of its tops was climbed. In HSE06 the path dips at least 0.11 eV under its start on that side of the top, so the barrier from that dip is higher. In r²SCAN the path passes a well of at least 0.25 eV, so it is more than one step, and only one of its tops was climbed. In r²SCAN the path dips at least 0.07 eV under its start on that side of the top, so the barrier from that dip is higher.", "HSE06": 0.81, "HISS": 0.83, "r²SCAN": 0.94}], "agreement": {"margin": 0.05, "all methods": {"on_each_member's_sign": {"agree": 3, "disagree": 0}, "on_each_pair's_order": {"agree": 3, "disagree": 0}}, "HISS against HSE06": {"on_each_member's_sign": {"agree": 3, "disagree": 0}, "on_each_pair's_order": {"agree": 3, "disagree": 0}, "mean_difference": 0.0967, "mean_absolute_difference_as_percent_of_the_mean_size": 7.9, "mean_absolute_difference_in_changes_between_members_as_percent_of_their_mean_size": 8.1}, "r²SCAN against HSE06": {"on_each_member's_sign": {"agree": 3, "disagree": 0}, "on_each_pair's_order": {"agree": 3, "disagree": 0}, "mean_difference": 0.0467, "mean_absolute_difference_as_percent_of_the_mean_size": 8.7, "mean_absolute_difference_in_changes_between_members_as_percent_of_their_mean_size": 11.2}}}, {"quantity": "the reaction energy, in eV", "methods_and_checks": [{"for": ["H that leaves", "a proton that strips its H"], "about": "Plane-wave PAW DFT, with waves that fade out about a cutoff of 510 eV and end at 561, the one k-point (¼, ¼, ¼) and 0.01 eV of Gaussian smearing. A learned potential proposed each route, and r²SCAN and HSE06 each relaxed its ends and its elastic band, unless a member's note says otherwise. The other hybrids are single points on HSE06's path, and the other functionals on r²SCAN's. Each member has its own lowest route, so the partner atoms can differ, as well as what the series changes. A route has a start and an end. Each is this route's own local minimum, with the reactants or the products side by side, and their lowest form can lie well under it. Against 10 measured activation energies of H₂'s reaction with dangling bonds and of the H's loss, with zero-point terms, HSE06 was 0.35 eV off on average (16% of their size). That missed our marks, but beat predicting no change between like cases. The others' mean misses were: HISS 0.36 eV (17%), r²SCAN 0.39 eV (18%). At the Si and Ge of a channel, its barriers counted from H₂ in the gas were on average 0.33 eV too low (21%), and its energies to free an H atom 0.48 eV too high (18%). Some of the measured barriers count from H₂ dissolved in the oxide, which could move that first error by 0.1 eV (6%) either way. Those are all in Si, SiGe, SiC or SiO₂, and no other material's, passivant's or step's energy was checked."}, {"for": ["H₂"], "about": "Plane-wave PAW DFT, with waves that fade out about a cutoff of 510 eV and end at 561, the one k-point (¼, ¼, ¼) and 0.01 eV of Gaussian smearing. A learned potential proposed each route, and r²SCAN and HSE06 each relaxed its ends and its elastic band, unless a member's note says otherwise. The other hybrids are single points on HSE06's path, and the other functionals on r²SCAN's. Each member has its own lowest route, so the partner atoms can differ, as well as what the series changes. A route has a start and an end. Each is this route's own local minimum, with the reactants or the products side by side, and their lowest form can lie well under it. A site alone was relaxed once from the clean stack's structure, with no search for lower forms. Against 10 measured activation energies of H₂'s reaction with dangling bonds and of the H's loss, with zero-point terms, HSE06 was 0.35 eV off on average (16% of their size). That missed our marks, but beat predicting no change between like cases. The others' mean misses were: HISS 0.36 eV (17%), r²SCAN 0.39 eV (18%). At the Si and Ge of a channel, its barriers counted from H₂ in the gas were on average 0.33 eV too low (21%), and its energies to free an H atom 0.48 eV too high (18%). Some of the measured barriers count from H₂ dissolved in the oxide, which could move that first error by 0.1 eV (6%) either way. Those are all in Si, SiGe, SiC or SiO₂, and no other material's, passivant's or step's energy was checked."}], "members": [{"member": "H that leaves", "note": "The step is H in the O vacancy → the vacancy + H on a nearby anion, in a cell of charge +1. The two paths differ in whether Hf5–Si187 changes, so some of the functionals' spread may come from that.", "HSE06": 2.05, "HISS": 2.19, "r²SCAN": 2.16}, {"member": "H₂", "note": "The step is the O vacancy + H₂ → 2 H on its cations. In HSE06 and r²SCAN the start lies under 0.03 eV below the top, and so is hardly a minimum. The two paths differ in whether Hf2–O230 changes, so some of the functionals' spread may come from that.", "HSE06": -2.39, "HISS": -2.55, "r²SCAN": -2.49, "r²SCAN+rVV10": -2.49, "RPBE": -2.23}, {"member": "a proton that strips its H", "note": "The step is H in the O vacancy + H on a nearby anion → the vacancy + H₂, in a cell of charge +2. In HSE06 and r²SCAN the program warned that an end may lie above its minimum, which would make the barrier from it too low. In HSE06 the path passes a well of at least 0.37 eV, so it is more than one step, and only one of its tops was climbed. In HSE06 the path dips at least 0.11 eV under its start on that side of the top, so the barrier from that dip is higher. In r²SCAN the path passes a well of at least 0.25 eV, so it is more than one step, and only one of its tops was climbed. In r²SCAN the path dips at least 0.07 eV under its start on that side of the top, so the barrier from that dip is higher.", "HSE06": -0.44, "HISS": -0.52, "r²SCAN": -0.58}], "agreement": {"margin": 0.05, "all methods": {"on_each_member's_sign": {"agree": 3, "disagree": 0}, "on_each_pair's_order": {"agree": 3, "disagree": 0}}, "HISS against HSE06": {"on_each_member's_sign": {"agree": 3, "disagree": 0}, "on_each_pair's_order": {"agree": 3, "disagree": 0}, "mean_difference": -0.0333, "mean_absolute_difference_as_percent_of_the_mean_size": 7.8, "mean_absolute_difference_in_changes_between_members_as_percent_of_their_mean_size": 6.8}, "r²SCAN against HSE06": {"on_each_member's_sign": {"agree": 3, "disagree": 0}, "on_each_pair's_order": {"agree": 3, "disagree": 0}, "mean_difference": -0.0433, "mean_absolute_difference_as_percent_of_the_mean_size": 7.2, "mean_absolute_difference_in_changes_between_members_as_percent_of_their_mean_size": 5.6}}}]}